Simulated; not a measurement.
{"conductor": "Ru (hcp)", "grain_boundary": "asymmetric 70° boundary (10 -6 -4 1)/(8 -6 -2 -9)", "guest": "O", "series": ["One O atom in each repeat of the asymmetric 70° boundary (10 -6 -4 1)/(8 -6 -2 -9) of Ru (hcp)"], "method_of_the_energies": "Plane-wave PAW DFT in our DFT code, at 0 K, without vibrations or spin–orbit coupling. The periodic cell has 238 atoms, and two boundaries about 16 Å apart, which an inversion makes alike. r²SCAN relaxed its atoms (to 0.015 eV/Å, on a coarser mesh, and without the program's test for saddles) and its third vector. The energies are single points on a mesh of 20 k-points in the whole zone, in a single layer along the normal, with a Gaussian smearing of 0.15 eV extrapolated to none, and with the search for lower electronic states on. Those in PBEsol and RPBE are on r²SCAN's structures, scaled evenly to each method's own bulk volume. The plane waves fade out smoothly around 540 eV in r²SCAN, 510 eV in PBEsol and 510 eV in RPBE. The segregation energy is the cost of moving the guest to the boundary from the perfect crystal, so a negative one favours the boundary. In the perfect crystal the guest has the lowest of 3 forms that r²SCAN relaxed, in holes that a learned potential proposed or in an atom's place. That cell is fixed, and has 144 sites and 66 k-points. Any of the host's atoms that are gained or lost count at the bulk's energy. The clean boundary has the same cutoffs and k-points.", "method_of_the_resistance": "Landauer transmission at zero bias between two semi-infinite perfect crystals, from plane-wave PAW DFT in our DFT code, in r²SCAN, PBEsol and LAK (the meta-GGA of Lebeda, Aschebrock and Kümmel), all on one structure. The junction's potential comes from a slab of 344 atoms, with about 15 Å or more of each crystal, k-points that span 38 Å or more, a Gaussian smearing of 0.1 eV and no search for lower electronic states. Each crystal's potential comes from a bulk run of its own. The plane waves fade out smoothly around 540 eV in r²SCAN, 510 eV in PBEsol and 570 eV in LAK. The conductance per area, G, is averaged over the electrons' energies at 300 K, with the atoms at rest, and is summed over 52 inequivalent k-points in r²SCAN, on a fixed mesh of 10×10. With G₁ and G₂ the perfect crystals' ballistic conductances, the specific resistance is 1/G − (1/G₁ + 1/G₂)/2, a formula that takes the arriving electrons' directions to be randomised. 1 fΩ m² is 10⁻¹⁵ Ω m². The junction is one boundary of the periodic cell, cut midway to the next on each side, and not relaxed again. The program's second, refined self-consistent run was left out.", "structure_found_by": "The clean boundary is the lowest that r²SCAN relaxed after a search on learned potentials. The learned potential PET-MAD relaxed one O atom in each of 152 of the boundary's holes, which gave 137 unlike sites that lie within 4 Å of its plane and beside a disturbed atom. This series takes that potential's three lowest, and others spread evenly over its ranks. This one was number 41 from the lowest, and r²SCAN relaxed it, with no annealing. The guests repeat with the cell.", "tests": "For three lone O and C atoms at such boundaries in Ru and Cu, finer meshes at the boundary changed the segregation energy by at most 0.025 eV (2.5%). A finer sum over k-points, with 15 Å of each crystal in place of 11, changed the added resistance by at most 3% of itself. Thicker grains weren't tested with a guest. Without one, grains about 1.7 times as thick changed the resistance by 7% in MoSi2, by 4% in Cu and by under 2% in seven other conductors. On 15 ordered grain boundaries in 11 conductors, 25 Å of each crystal in the slab changed the resistance by at most 0.5%. As a second code, SIESTA with TBtrans repeated 21 of our smaller general boundaries and faults in PBEsol, on the same structures and by the same formula. Of those, 9 had guests, and all were drawn at random. Our DFT code's whole resistance differed from SIESTA's by a median 0.9%, and by at most 19%.", "lab_check": "We found no usable measurement of what a known amount of an impurity adds to a boundary's resistance. On elemental metals' clean boundaries this method missed its lab check, as in earlier studies, since real polycrystals resisted up to several times as much. These energies haven't been compared with measurements.", "geometry": {"chosen": "At random, from the boundaries with unlike planes on the two sides that fit a small periodic cell, are turned by over 15° and lie over 10° from a symmetric one. It stands for a general boundary, but isn't a draw from a real film's.", "lower grain": {"plane": "(10 -6 -4 1)", "along_x": "[0 -1 1 -2]"}, "upper grain": {"plane": "(8 -6 -2 -9)", "along_x": "[-2 -5 7 0]"}, "disorientation_deg": 70, "that_smallest_equivalent_rotation's_axis_from_the_boundary's_normal_deg": 36, "largest_strain_of_either_grain_in_the_plane_percent": 0.14, "r²SCAN_lattice_constants_A": [2.704, 2.704, 4.262]}, "doubts": ["Some of these results are doubtful; see the notes after them."], "guests_per_nm2": 0.99, "segregation_energy_eV": {"r²SCAN": -1.7, "PBEsol": -1.85, "RPBE": -1.6}, "resistance": {"r²SCAN": {"specific_resistance_fOhm_m2": 0.762, "conductance_per_fOhm_m2": 0.7164, "perfect_crystal's_ballistic_conductance_per_fOhm_m2": {"lower grain": 1.48, "upper grain": 1.69}, "percent_of_channels_reflected": {"lower grain": 51.7, "upper grain": 57.5}, "percent_that_must_reflect_for_want_of_a_channel_at_the_same_wavevector_of_this_cell": {"lower grain": 0.0, "upper grain": 12.0}, "change_in_the_resistance_on_every_other_k_point_percent": 0.1}, "PBEsol": {"specific_resistance_fOhm_m2": 0.762, "conductance_per_fOhm_m2": 0.7149, "perfect_crystal's_ballistic_conductance_per_fOhm_m2": {"lower grain": 1.48, "upper grain": 1.68}, "percent_of_channels_reflected": {"lower grain": 51.5, "upper grain": 57.4}, "percent_that_must_reflect_for_want_of_a_channel_at_the_same_wavevector_of_this_cell": {"lower grain": 0.0, "upper grain": 13.0}, "change_in_the_resistance_on_every_other_k_point_percent": -0.2}, "LAK": {"specific_resistance_fOhm_m2": 0.771, "conductance_per_fOhm_m2": 0.7121, "perfect_crystal's_ballistic_conductance_per_fOhm_m2": {"lower grain": 1.48, "upper grain": 1.69}, "percent_of_channels_reflected": {"lower grain": 52.0, "upper grain": 57.8}, "percent_that_must_reflect_for_want_of_a_channel_at_the_same_wavevector_of_this_cell": {"lower grain": 0.0, "upper grain": 12.0}, "change_in_the_resistance_on_every_other_k_point_percent": 0.1}}, "its_range_across_methods_as_percent_of_their_mean": 1.2, "resistivity_that_one_such_boundary_across_a_line_every_10_nm_would_add_uOhm_cm": {"r²SCAN": 7.62, "PBEsol": 7.62, "LAK": 7.71}, "the_clean_boundary": {"r²SCAN_energy_J_m2": 2.21, "specific_resistance_fOhm_m2": {"r²SCAN": 0.76, "PBEsol": 0.763, "LAK": 0.765}}, "added_resistance": {"fOhm_m2": {"r²SCAN": 0.003, "PBEsol": 0.0, "LAK": 0.006}, "as_percent_of_the_clean": {"r²SCAN": 0.3, "PBEsol": -0.1, "LAK": 0.8}, "agreement": "It's within our margin of 1.5% in every method.", "fOhm_m2_on_every_other_k_point": {"r²SCAN": 0.001, "PBEsol": -0.002, "LAK": 0.005}}, "the_boundary": {"about": "In r²SCAN, against the perfect crystal with as many atoms. An atom is disturbed if its dozen or so nearest neighbours lie, as a root mean square, over 0.26 Å from their places on either side. Those counts, the distances and the holes are of the host's atoms alone. A guest's neighbours reach to 1.25 times its shortest bond to another element, allowing for the atoms' sizes.", "guests": [{"height_over_the_boundary's_plane_A": 0.8, "neighbours_A": [["Ru", 2.02], ["Ru", 2.03], ["Ru", 2.03], ["Ru", 2.16]], "Voronoi_volume_A3": 10.7, "Bader_charge_e": -0.98}], "the_guest_in_the_bulk": {"sort": "an added atom", "neighbours_A": [["Ru", 1.88], ["Ru", 1.91], ["Ru", 1.91], ["Ru", 1.91]], "Voronoi_volume_A3": 9.9, "Bader_charge_e": -0.98}, "farthest_that_a_host_atom_moved_A": 0.16, "with_the_guests": {"repeat's_area_A2": 100.7, "excess_volume_A3_per_A2": 0.34, "disturbed_atoms_per_nm2": 37.7, "thickness_of_their_layer_A": 6.9, "change_in_pairs_within_3.24_A_per_nm2": {"Ru–Ru": -15.9}, "shortest_distances_A": {"Ru–Ru": {"here": 2.4, "in_the_bulk": 2.64}}, "roomiest_hole's_distance_to_its_atoms_A": {"here": 2.19, "in_the_bulk": 1.89}}, "clean": {"repeat's_area_A2": 100.7, "excess_volume_A3_per_A2": 0.29, "disturbed_atoms_per_nm2": 38.7, "thickness_of_their_layer_A": 6.9, "change_in_pairs_within_3.24_A_per_nm2": {"Ru–Ru": -16.9}, "shortest_distances_A": {"Ru–Ru": {"here": 2.39, "in_the_bulk": 2.64}}, "roomiest_hole's_distance_to_its_atoms_A": {"here": 2.11, "in_the_bulk": 1.89}}}, "structure": {"repeat_in_the_plane_A": [[9.7382, 0.0, 0.0], [4.1066, 10.3436, 0.0]], "lower_crystal": {"fills_the_heights_below_A": -0.134, "vectors_A": [[-9.7382, 0.0, 0.0], [-4.1066, -10.3436, 0.0], [-3.7427, -2.0334, 0.2681]], "atoms_A": [["Ru", 5.054, 1.687, -1.586], ["Ru", 3.558, 0.169, -0.022]]}, "atoms_between_A": [["Ru", 3.566, 0.165, -0.027], ["Ru", 10.279, 10.179, 0.027], ["Ru", 3.912, 8.486, 0.287], ["Ru", 6.546, 8.133, 0.32], ["Ru", 9.914, 6.44, 0.523], ["Ru", 2.799, 6.114, 0.569], ["Ru", 6.178, 4.416, 0.784], ["Ru", 8.799, 4.067, 0.8], ["Ru", 2.446, 2.375, 1.024], ["Ru", 5.06, 2.043, 1.082], ["Ru", 8.416, 0.348, 1.315], ["Ru", 1.316, 0.011, 1.344], ["Ru", 8.786, 8.669, 1.608], ["Ru", 11.404, 8.318, 1.664], ["Ru", 5.032, 6.625, 1.891], ["Ru", 7.658, 6.281, 1.921], ["Ru", 11.056, 4.587, 2.096], ["Ru", 3.934, 4.246, 2.146], ["Ru", 9.94, 2.194, 2.397], ["Ru", 7.306, 2.548, 2.402], ["Ru", 3.547, 0.513, 2.662], ["Ru", 6.163, 0.195, 2.709], ["Ru", 3.916, 8.855, 2.918], ["Ru", 6.513, 8.493, 2.983], ["Ru", 9.935, 6.797, 3.226], ["Ru", 2.799, 6.501, 3.275], ["Ru", 8.815, 4.407, 3.428], ["Ru", 6.176, 4.762, 3.493], ["Ru", 2.449, 2.699, 3.732], ["Ru", 5.056, 2.385, 3.743], ["Ru", 8.398, 0.702, 3.952], ["Ru", 1.335, 0.336, 4.009], ["Ru", 8.836, 8.997, 4.23], ["Ru", 11.421, 8.708, 4.378], ["Ru", 7.628, 6.64, 4.536], ["Ru", 5.03, 7.05, 4.634], ["Ru", 11.013, 4.894, 4.751], ["Ru", 3.927, 4.637, 4.767], ["Ru", 9.967, 2.531, 4.99], ["Ru", 7.29, 2.894, 5.076], ["Ru", 3.577, 0.796, 5.362], ["Ru", 6.169, 0.498, 5.503], ["Ru", 9.789, 7.267, 5.859], ["Ru", 8.764, 4.795, 5.965], ["Ru", 6.9, 8.722, 5.98], ["Ru", 12.336, 6.81, 5.981], ["Ru", 6.135, 5.243, 6.241], ["Ru", 5.009, 2.844, 6.265], ["Ru", 8.632, 0.226, 6.445], ["Ru", 2.351, 2.902, 6.499], ["Ru", 1.365, 0.375, 6.608], ["Ru", 4.378, 8.452, 6.724], ["Ru", 3.673, 4.976, 7.194], ["Ru", 11.294, 8.846, 7.361], ["Ru", 9.502, 2.49, 7.379], ["Ru", 10.812, 4.922, 7.497], ["Ru", 6.966, 1.938, 7.69], ["Ru", 7.708, 6.946, 7.699], ["O", 9.729, 6.758, 7.817], ["Ru", 8.793, 9.414, 8.051], ["Ru", 7.951, 4.338, 8.181], ["Ru", 4.237, 1.603, 8.219], ["Ru", 5.16, 6.592, 8.497], ["Ru", 6.224, 8.964, 8.557], ["Ru", 5.488, 3.957, 8.611], ["Ru", 1.661, 1.347, 8.816], ["Ru", 2.504, 6.297, 9.065], ["Ru", 2.767, 3.623, 9.104], ["Ru", 8.802, 0.907, 9.269], ["Ru", 3.582, 8.632, 9.272], ["Ru", 9.599, 5.866, 9.637], ["Ru", 9.945, 3.276, 9.72], ["Ru", 6.173, 0.517, 9.744], ["Ru", 10.71, 8.314, 9.841], ["Ru", 6.913, 5.526, 10.154], ["Ru", 7.307, 2.839, 10.198], ["Ru", 3.551, 0.112, 10.3], ["Ru", 8.056, 7.915, 10.313], ["Ru", 4.319, 5.167, 10.629], ["Ru", 4.685, 2.49, 10.689], ["Ru", 5.061, 10.143, 10.847], ["Ru", 5.438, 7.556, 10.917], ["Ru", 11.443, 4.817, 11.194], ["Ru", 2.086, 2.16, 11.275], ["Ru", 12.163, 9.759, 11.409], ["Ru", 12.56, 7.187, 11.479], ["Ru", 8.805, 4.424, 11.734], ["Ru", 9.191, 1.777, 11.761], ["Ru", 9.536, 9.398, 11.943], ["Ru", 9.922, 6.808, 12.022], ["Ru", 6.192, 4.053, 12.249], ["Ru", 6.551, 1.411, 12.279], ["Ru", 6.935, 9.042, 12.477], ["Ru", 7.315, 6.442, 12.55], ["Ru", 3.581, 3.681, 12.785], ["Ru", 3.948, 1.06, 12.82], ["Ru", 4.31, 8.679, 13.04], ["Ru", 4.696, 6.067, 13.077], ["Ru", 10.682, 3.315, 13.321], ["Ru", 1.321, 0.691, 13.354], ["Ru", 11.427, 8.312, 13.576], ["Ru", 11.808, 5.695, 13.623], ["Ru", 8.057, 2.928, 13.851], ["Ru", 8.441, 0.317, 13.896], ["Ru", 8.805, 7.94, 14.113], ["Ru", 9.186, 5.326, 14.161], ["Ru", 5.44, 2.574, 14.39], ["Ru", 9.924, 10.299, 14.425], ["Ru", 6.184, 7.574, 14.646], ["Ru", 6.561, 4.955, 14.692], ["Ru", 2.821, 2.209, 14.918], ["Ru", 7.301, 9.929, 14.959], ["Ru", 3.566, 7.195, 15.18], ["Ru", 3.942, 4.584, 15.229], ["Ru", 9.935, 1.836, 15.457], ["Ru", 4.682, 9.569, 15.501], ["Ru", 10.68, 6.831, 15.722], ["Ru", 11.056, 4.216, 15.765], ["Ru", 7.315, 1.474, 15.993], ["Ru", 11.799, 9.198, 16.038]], "upper_crystal": {"fills_the_heights_above_A": 16.145, "vectors_A": [[-9.7382, 0.0, 0.0], [-4.1066, -10.3436, 0.0], [0.7426, 4.988, 0.2679]], "atoms_A": [["Ru", 8.058, 6.461, 16.257], ["Ru", 8.436, 3.844, 16.301]]}}, "notes_on_the_results": {"doubts": ["The guest moved by 0.7 Å from the potential's site, and may now be at another of this series."]}, "run_times": ["relaxations of the guest in the boundary's holes, on the learned potential PET-MAD (238 atoms): 637 s on 32 vCPUs (AMD EPYC).", "r²SCAN relaxation of the boundary with its guest, in our DFT code (238 atoms): 28 s on one H200.", "r²SCAN single points of the grains' perfect crystals, in our DFT code, 2 runs (2 atoms): 10 to 12 s each on one H200.", "r²SCAN relaxation of the clean boundary, in our DFT code (236 atoms): 16 s on one H200.", "relaxations of the guest in the perfect crystal's holes, on the learned potential PET-MAD (145 atoms): 95 s on 16 vCPUs (Intel Xeon).", "r²SCAN relaxation of the guest in the perfect crystal, in our DFT code, 3 runs (144 to 145 atoms): 184 to 344 s each on 16 vCPUs (AMD EPYC).", "r²SCAN single point of the perfect supercell, in our DFT code (144 atoms): 56 s on 16 vCPUs (AMD EPYC).", "r²SCAN single point of the guest in the perfect crystal, in our DFT code (145 atoms): 90 s on one H200.", "r²SCAN single point of the perfect supercell, in our DFT code (144 atoms): 72 s on one H200.", "PBEsol relaxation of the bulk, in our DFT code (2 atoms): 8 s on 16 vCPUs (AMD EPYC).", "PBEsol single point of the guest in the perfect crystal, in our DFT code (145 atoms): 56 s on one H200.", "PBEsol single point of the perfect supercell, in our DFT code (144 atoms): 40 s on one H200.", "RPBE relaxation of the bulk, in our DFT code (2 atoms): 9 s on 16 vCPUs (AMD EPYC).", "RPBE single point of the guest in the perfect crystal, in our DFT code (145 atoms): 57 s on one H200.", "RPBE single point of the perfect supercell, in our DFT code (144 atoms): 44 s on one H200.", "r²SCAN single point of the bicrystal with its guests, in our DFT code (238 atoms): 90 s on one H200.", "PBEsol single point of the bicrystal with its guests, in our DFT code (238 atoms): 48 s on one H200.", "PBEsol single points of the grains' perfect crystals, in our DFT code (2 atoms): 13 s on one H200.", "RPBE single point of the bicrystal with its guests, in our DFT code (238 atoms): 52 s on one H200.", "RPBE single points of the grains' perfect crystals, in our DFT code (2 atoms): 9 s on one H200.", "r²SCAN single point of the bicrystal, in our DFT code (236 atoms): 90 s on one H200.", "PBEsol single point of the bicrystal, in our DFT code (236 atoms): 50 s on one H200.", "RPBE single point of the bicrystal, in our DFT code (236 atoms): 46 s on one H200.", "r²SCAN transmission in our DFT code, 2 runs (343 to 344 atoms): 297 to 307 s each on one H200.", "PBEsol transmission in our DFT code, 2 runs (343 to 344 atoms): 276 to 279 s each on one H200.", "LAK transmission in our DFT code, 2 runs (343 to 344 atoms): 324 to 331 s each on one H200.", "r²SCAN relaxation of the boundary with its guests taken out again, in our DFT code (236 atoms): 20 s on one H200."]}